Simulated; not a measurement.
{"formula": "Cs3RbNa2As2", "space_group": "P3m1", "property": "refractive index and optical absorption", "method": {"name": "r²SCAN+rVV10 by independent particles, moved to HSE06's gap, without excitons, local fields, phonons or spin–orbit coupling", "program": "dft", "known_error": "In our tests on 54 crystals with direct gaps over 1.2 eV, it missed the refractive index measured below the gap by 3% on average, while Abbe numbers were about a quarter too high, and absorption near the edge was often only half the measured."}, "caution": "The crystal's structure or ground state is in some doubt; see the notes after the results.", "structure": {"cell": {"a": 5.422, "c": 11.96}, "sites": [["Cs", "1a", 0, 0, 0], ["Cs", "1a", 0, 0, 0.3247], ["Cs", "1b", "1/3", "2/3", 0.5092], ["Rb", "1b", "1/3", "2/3", 0.8273], ["Na", "1c", "2/3", "1/3", 0.1608], ["Na", "1c", "2/3", "1/3", 0.6763], ["As", "1a", 0, 0, 0.6745], ["As", "1b", "1/3", "2/3", 0.1616]], "relaxed_in": "r²SCAN+rVV10", "starting_structure": "a calculated one from the Open Quantum Materials Database"}, "values": {"refractive_index_at_long_wavelengths": 2.63, "electronic_permittivity": 6.89, "refractive_index_at_589_nm": 3.25, "refractive_index_at_589_nm_by_polarisation": {"across c": 3.31, "along c": 3.19}, "birefringence_at_long_wavelengths": 0.081, "birefringence_at_589_nm": 0.124, "abbe_number": null, "onset_of_direct_absorption_at_1_per_μm_eV": 1.19, "onset_above_band_gap_eV": 0.31, "onset_of_direct_absorption_at_10_per_μm_eV": 1.87, "direct_absorption_at_589_nm_per_μm": 32, "efficiency_of_an_ideal_solar_cell_0.5_μm_thick_by_direct_absorption_percent": 21.9}, "ground_state": {"method": "r²SCAN+rVV10", "program": "dft", "energy_above_hull_meV_per_atom": 3, "magnetic_order": "none"}, "notes_on_the_results": {"notes": ["Every transition is moved up by 0.23 eV, which makes the least direct gap 0.91 eV, as in HSE06. The band gap in HSE06 is 0.88 eV, and without phonons nothing is absorbed between the two.", "The transition across r²SCAN+rVV10's least direct gap, at Γ, is weak: its Kane energy 2|p|²/m is 0.03 eV, as a mean over polarisations (0.05 across c and 0.00 along c). That is summed over the 2 transitions within about 0.03 eV of the lowest. The first transition at that point whose mean Kane energy is 1 eV or more lies 0.25 eV higher.", "Some polarisation reaches 1 per μm at 1.17 eV, and at 1.31 eV all of them do, a spread of 0.13 eV. By axis, it is first reached at 1.17 eV across c and 1.31 eV along c.", "Up to 8 eV, the mean ε₂, smoothed by 0.1 eV, has peaks of 9.8 at 2.3 eV, 8.0 at 4.1 eV and 1.9 at 7.4 eV.", "Light of 589 nm lies above the direct gap, so the index there is the real part of a complex one, which we haven't tested and which can change fast with the wavelength. The mean index doesn't rise from 656 nm to 486, where it is 3.85 and 1.20, so it has no Abbe number.", "Sunlight (AM1.5G) offers 52.1 mA/cm² above the band gap of 0.88 eV, of which a film 500 nm thick on a mirror, with no reflection at its front, absorbs 40.6. With only the radiative loss of a perfect absorber with that gap, a film's efficiency would be 21.9%.", "The onsets share the error of HSE06's gap. In our tests on 27 semiconductors to which it gave under 1 eV, HSE06 missed the measured gap by 0.2 eV on average.", "The remaining notes are on the crystal's structure and ground state.", "The crystal's strongest bonds, judged by their lengths, formed layers before its relaxation, and now form a three-dimensional network.", "At its size, the gap in r²SCAN+rVV10 is typically 20 to 40% too narrow, by our tests, and can be under half the real one."]}, "run_times": {"this_property": ["HSE06 single point with band energies (8 atoms, 75 k-points, bands at 6 k-points): 72 s on 16 vCPUs (Intel Xeon).", "r²SCAN+rVV10 single point with independent-particle optics (8 atoms, 144 k-points, 94 bands, k·p interpolation between the k-points): 70 s on 4 vCPUs (Intel Xeon).", "r²SCAN+rVV10 single point with independent-particle optics (8 atoms, 144 k-points, 1 k-point for the optics, 15 empty bands): 17 s on 4 vCPUs (AMD EPYC).", "Together these used 25 vCPU-minutes."]}}